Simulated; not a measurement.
{"formula": "LaMgSn2", "space_group": "I-42m", "property": "Seebeck coefficient against doping and temperature", "of": {"carriers": "electrons"}, "method": {"name": "Boltzmann equation at a constant relaxation time, on HSE06's bands with spin–orbit coupling, as our own script fitted them to its levels and r²SCAN's", "program": "The DFT code and BoltzTraP2 26.3.1", "known_error": "In our tests on five undoped semimetals at 300 K, it had the wrong sign in two, and missed the measured coefficients by 8 to 79 μV/K, while it gave another, Fe₂VAl, a false gap of about 1 eV. In later tests with the DFT code on ScAs and WSi₂, whose bands overlap by over 1 eV, it had the right signs, and missed their small coefficients by up to 7 μV/K. Our only test on a doped crystal whose bands overlap by over 0.1 eV in r²SCAN was Cu₃SbSe₄, which is really a semiconductor, and there it missed measured coefficients by up to 370 μV/K."}, "notes": ["BoltzTraP2 interpolated the bands from 607 k-points that symmetry leaves distinct, and misses further points near the edges by about 2 meV.", "Each mass is that of one parabolic band with as many electrons and the same conductivity or Seebeck coefficient. Those are of the electrons alone, and count the undoped crystal's own among them.", "The values without an axis are for grains of all orientations side by side.", "While one sign of carrier conducts, the coefficient depends on how the relaxation time changes with energy, and not on its length. The second set of values has scattering in proportion to the density of states, which in doped crystals missed measurements by more, nearly always falling short, and sometimes had the wrong sign. Among undoped semimetals it had the measured sign in CoSi, NbP, NbAs, TaAs and ScAs, but on r²SCAN's bands not in Fe₂VAl.", "Doping only moves the Fermi level in the static crystal's bands, which is crude at 10²¹ per cm³. Phonon drag and polarons are left out, and whether the crystal can be so doped or so heated isn't calculated."], "caution": "Some of these results are doubtful; see the notes after them.", "values": {"net_doping_per_cm3": [1e+18, 1e+19, 1e+20, 1e+21], "seebeck_coefficient_microvolt_per_K": {"300 K": [-1, -1, -3, 0], "600 K": [4, 3, 2, 1], "900 K": [12, 12, 10, 7]}, "seebeck_coefficient_with_scattering_by_density_of_states_microvolt_per_K": {"300 K": [5, 5, 8, 14], "600 K": [13, 14, 16, 34], "900 K": [21, 21, 23, 43]}, "seebeck_coefficient_by_axis_microvolt_per_K": {"a": {"300 K": [-1, -1, -2, 1], "600 K": [6, 6, 4, 3], "900 K": [16, 16, 14, 10]}, "c": {"300 K": [-3, -3, -4, -2], "600 K": [-5, -5, -6, -5], "900 K": [-2, -2, -3, -1]}}, "conductivity_over_relaxation_time_1e18_per_ohm_m_s": {"300 K": [67, 68, 68, 71], "600 K": [69, 69, 69, 71], "900 K": [72, 72, 71, 70]}, "conductivity_over_relaxation_time_by_axis_1e18_per_ohm_m_s": {"a": {"300 K": [78, 78, 78, 81], "600 K": [80, 80, 80, 80], "900 K": [83, 83, 83, 79]}, "c": {"300 K": [47, 47, 48, 53], "600 K": [48, 48, 48, 52], "900 K": [49, 49, 49, 51]}}, "undoped_seebeck_coefficient_microvolt_per_K": {"300 K": -1, "600 K": 4, "900 K": 12}, "undoped_seebeck_coefficient_with_scattering_by_density_of_states_microvolt_per_K": {"300 K": 5, "600 K": 13, "900 K": 21}, "undoped_seebeck_coefficient_by_axis_microvolt_per_K": {"a": {"300 K": -1, "600 K": 6, "900 K": 16}, "c": {"300 K": -3, "600 K": -5, "900 K": -2}}, "undoped_conductivity_over_relaxation_time_1e18_per_ohm_m_s": {"300 K": 67, "600 K": 69, "900 K": 72}, "undoped_conductivity_over_relaxation_time_by_axis_1e18_per_ohm_m_s": {"a": {"300 K": 78, "600 K": 80, "900 K": 83}, "c": {"300 K": 47, "600 K": 48, "900 K": 49}}, "undoped_carriers_of_each_sign_per_cm3": {"300 K": 3.6e+20, "600 K": 4.1e+20, "900 K": 4.8e+20}, "fermi_level_above_the_conduction_band_bottom_eV": {"300 K": [0.42, 0.42, 0.44, 0.58], "600 K": [0.41, 0.41, 0.43, 0.57], "900 K": [0.41, 0.41, 0.42, 0.55]}, "conductivity_mass_in_electron_masses": {"300 K": [0.27, 0.27, 0.28, 0.46], "600 K": [0.3, 0.3, 0.32, 0.51], "900 K": [0.36, 0.37, 0.38, 0.59]}, "seebeck_mass_in_electron_masses": {"300 K": [0.52, 0.53, 0.55, 0.46], "600 K": [0.52, 0.52, 0.53, 0.42], "900 K": [0.51, 0.51, 0.51, 0.4]}, "highest_power_factor_over_relaxation_time_1e10_W_per_m_K2_s": {"300 K": 0.1, "600 K": 0.0061}, "doping_at_that_power_factor_per_cm3": {"300 K": 3e+20, "600 K": 5e+20}, "seebeck_coefficient_at_that_power_factor_microvolt_per_K": {"300 K": -4, "600 K": -1}, "overlap_of_these_bands_eV": 0.67}, "structure": {"cell": {"a": 8.374, "c": 12.535}, "sites": [["La", "4d", 0, 0.5, 0.25], ["La", "4e", 0, 0, 0.159], ["Mg", "8i", 0.1648, 0.1648, 0.3996], ["Sn", "8f", 0.3247, 0, 0], ["Sn", "8i", 0.1914, 0.1914, 0.6529]], "relaxed_in": "r²SCAN", "starting_structure": "a calculated one from the Open Quantum Materials Database"}, "ground_state": {"method": "r²SCAN", "program": "dft", "energy_above_hull_meV_per_atom": 11, "magnetic_order": "none"}, "notes_on_the_results": {"notes": ["The bands are r²SCAN's, corrected by a fit to HSE06's own levels at 46 k-points. Near the edges the fit misses a point that is left out of it by about 6 meV, on average.", "The bands have an overlap of 0.67 eV, against an overlap of 0.53 eV in r²SCAN with spin–orbit coupling. A narrow gap or an overlap can change much with the method, and these results with it. HSE06 was made self-consistent on a thin k-mesh, which can widen a narrow gap by about 0.05 eV. HSE06 places f bands only roughly, so these results would be unreliable if the narrow f bands of La lay near a band edge, which this calculation doesn't tell.", "Within 0.3 eV of their bottom, the conduction bands have minima at a point near k = (0.72, 0.28, 0) (4 valleys, in one spin–orbit branch) and at a point near k = (0.7, 0.27, 0) (4 valleys, in one spin–orbit branch, 0.08 eV higher). Here k is in the reciprocal axes of the conventional cell. Valleys with a barrier of under 15 meV between them count as one. Where the coupling parts the spins, a valley that is named for a point may lie beside it.", "If the real crystal has a gap, even HSE06 may leave it too narrow or closed, since the structure was relaxed without one, which can move the bonds that set it.", "The undoped crystal's own electrons and holes change the coefficient by 10 μV/K or more up to 10²¹ per cm³ at 300 K, up to 10²¹ at 600 K and up to 10²¹ at 900 K, and the second set's often at heavier doping and lower temperature too. Those values, of which some even have their sign reversed, hang on the overlap, and on giving electrons and holes the same relaxation time.", "The undoped values hang on the overlap, and the coefficient above all on the assumption that electrons and holes have the same relaxation time. At 300 K the two sets disagree even in its sign, so the bands alone don't settle it.", "The highest power factor is sought among the dopings of 10¹⁷ to 10²¹ per cm³ that give the coefficient the carriers' own sign, and leave the Fermi level within 0.5 eV of the overlap. At 900 K there is no such doping. At 300 and 600 K its coefficient is under 100 μV/K in size, so the carriers' own conduction of heat would leave a poor thermoelectric."]}, "run_times": {"this_property": ["r²SCAN+SOC single point with band energies, 14 runs (16 atoms, 5×5×5 k-mesh): from 39 s (bands at 4 k-points) to 2.0 min (bands at 61 k-points) on 16 vCPUs (AMD EPYC), summing to 21 min.", "Gaussian-process model of a hybrid's correction to the bands, 4 runs: 3 to 4 s each on 4 vCPUs (AMD EPYC), summing to 15 s.", "HSE06+SOC single point with band energies, 4 runs (16 atoms, 2×2×2 k-mesh, light settings): from 2.1 min (bands at 9 k-points) to 3.2 min (bands at 12 k-points) on 32 vCPUs (AMD EPYC), summing to 11 min.", "BoltzTraP2, band interpolation and Boltzmann transport (16 atoms, 32 bands, 607 irreducible k-points): 13 s on 4 vCPUs (AMD EPYC).", "BoltzTraP2, band interpolation and search for valleys (16 atoms, 32 bands, 607 irreducible k-points): 8 s on 4 vCPUs (AMD EPYC).", "Together these used 11 vCPU-hours."]}}